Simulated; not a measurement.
{"formula": "Sr6FeRu2O12", "space_group": "C2/m", "property": "orbital make-up of the electronic states", "method": {"name": "r²SCAN+U (U = 2.5 eV on Fe), with Löwdin's projections of the states", "program": "our DFT code", "known_error": "In our tests on eleven compounds of Cr to Ni, VASP's U, which acts on other orbitals than our DFT code's, gave the d states 1 to 9 points more of the valence edge, in one made the lowest empty state another band's, and moved the d states' centre up by up to 0.4 eV and the anion's p down by up to 0.6 in the five where those were compared, while another choice of orbitals often changes a share by 10 to 60% of itself."}, "notes": ["Our DFT code projects the states on free atoms' orbitals, made orthogonal by Löwdin's method, and our own script averages over energy, so counts and shares are approximate.", "A shell's centre is the mean energy of the middle 80% of its filled states, over all its element's atoms, and its marks are the means around their 10% and 90% points. Its count includes its share of the bonds, so a formally empty shell has one too.", "What a shell has below the lowest energy that is counted, as in the 2s bands of N, O and F, is left out, so its count can be short.", "Energies are from the Fermi level, and states are counted down to −12 eV. A shell may have gaps between its marks, so its centre is a mean and needn't be a level. Weight in a distant band can pull a mark far out, and the centre too.", "The U lowers the filled states of the shell that it acts on and raises the empty ones, so these figures depend on its size.", "Densities of states are of both spins, and are converged to about 5%, except beside narrow peaks and in dips. Those at the Fermi level are averaged over about 0.1 eV, so beside a steep edge they take in its tail.", "The rest of the states lies in shells that aren't named, such as most elements' outer s, or in no orbital, as between the atoms. Most metals' empty p shells aren't projected on, so their neighbours' counts and shares take in part of that weight.", "The empty d shell of Sr is projected on for the shares, and not for the counts.", "The d shell of Sr is wide enough to take in part of the neighbours' states, so its weight at the Fermi level can be too high.", "The remaining notes are on the crystal's structure and ground state.", "r²SCAN+U can choose the wrong magnetic order, or give one to a crystal that really has none."], "caution": "The crystal's structure or ground state is in some doubt; see the notes after the results.", "values": {"filled_shells": {"Fe 3d": {"electrons_per_atom": 5.7, "centre_eV": -6.75, "lower_mark_eV": -8.3, "upper_mark_eV": -2.9}, "Ru 4d": {"electrons_per_atom": 5.7, "centre_eV": -4.82, "lower_mark_eV": -7.4, "upper_mark_eV": -1.1}, "O 2p": {"electrons_per_atom": 5.2, "centre_eV": -3.78, "lower_mark_eV": -6.5, "upper_mark_eV": -2.0}}, "states_at_the_fermi_level_per_eV_per_atom": 0.25, "mean_states_per_eV_per_atom_in_ranges_from_the_fermi_level": {"−1.5 to 0 eV": 0.17, "−0.3 to 0 eV": 0.074, "0 to 0.3 eV": 0.33, "0 to 1.5 eV": 0.19}, "shares_at_the_fermi_level_percent": {"Ru 4d": 61, "O 2p": 29, "Sr 4d": 5, "Fe 3d": 2, "the rest": 2}, "states_at_the_fermi_level_per_eV_per_atom_of_its_element": {"Sr 4d": 0.047, "Fe 3d": 0.096, "Ru 4d": 1.59, "O 2p": 0.13}}, "structure": {"cell": {"a": 16.671, "b": 5.555, "c": 6.84, "beta": 113.97}, "sites": [["Sr", "4i", 0.1157, 0, 0.7113], ["Sr", "4i", 0.2109, 0, 0.2867], ["Sr", "4i", 0.4521, 0, 0.7142], ["Fe", "2a", 0, 0, 0], ["Ru", "4i", 0.3337, 0, 0.0005], ["O", "4e", 0.25, 0.25, 0], ["O", "4i", 0.0546, 0, 0.3237], ["O", "4i", 0.2801, 0, 0.6816], ["O", "4i", 0.3857, 0, 0.3179], ["O", "8j", 0.0841, 0.254, -0.0003]], "relaxed_in": "r²SCAN+U (U = 2.5 eV on Fe)", "starting_structure": "a guess, made by putting other elements into another crystal's structure, and relaxing or resizing it with learned potentials"}, "ground_state": {"method": "r²SCAN+U", "program": "our DFT code", "energy_above_hull_meV_per_atom": 0, "magnetic_order": "ferromagnetic", "kind_of_order_is_decided_in_this_method": false}, "notes_on_the_results": {"notes": ["Within 1.5 eV of the Fermi level the density of states, per eV and atom and averaged over about 0.1 eV, is highest (0.51) at +0.60 eV. It stays above half of that from +0.48 to +0.72 eV. Unaveraged, it is under 0.002, as in a gap or a very light band, from about +0.82 to +1.07 eV.", "The remaining notes are on the crystal's structure and ground state.", "The magnetic order is undecided, since the lowest states are too close to rank with confidence.", "The electrons with a U may settle in several states, and this is the lowest that a search found in this cell.", "The crystal comes out as a metal with its U, which suits insulators: a U favours moments, and an order of charges or orbitals that would open a gap can be missed.", "The ground state leaves out spin–orbit coupling, which is strong on Ru, and can change or remove the moments, and with them the order and any gap."]}, "run_times": {"this_property": ["Our DFT code, r²SCAN+U single point with density of states, 2 runs (21 atoms, 294 k-points, 1,859-point k-mesh for the density of states, spin-polarised): 4.5 to 4.7 min each on 16 vCPUs (AMD EPYC).", "Of these, the runs added for the analysis of the shells (methods run: r²SCAN+U) used 72 vCPU-minutes.", "Of these, the runs added for the analysis of the Fermi level (methods run: r²SCAN+U) used 76 vCPU-minutes.", "A calculation may also rest on runs that weren't added for it."]}}